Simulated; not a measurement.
{"series": "Wet etching by HF, with 3 further water molecules: Ge(OH)–GeH₃, with SiH₃ or GeH₃ on the centre", "what_changes": "the number of GeH₃ groups on the centre", "about": "These values are gathered from the members' own records, and the series may have further members that aren't given here. A pair of members is compared in the methods that have both. The methods disagree on it if two put it in opposite orders, each by more than any stated margin, and it's otherwise too close to tell if one is within that margin. Signs are counted likewise. A percentage is null where the mean size is within the margin. Agreement between methods doesn't show that they're right.", "quantities": [{"quantity": "the free-energy barrier at 25 °C, in kJ/mol, as the largest rise from the separate reactants, their complex or an intermediate", "methods_and_checks": ["Each cluster is a free molecule, whose name gives the bond that breaks after a dash, or as atoms 1 and 2 of its SMILES, and one step's rate isn't a film's etch rate. The functionals' values are def2-TZVPD single points by PySCF 2.15.1, in SMD water unless another continuum is named, on B3LYP-D4's structures, which a learned potential proposed, and with B3LYP-D4's vibrations. Any CCSD(T) is Psi4 1.11's DLPNO, with MP2's correction to the basis limit and ωB97M-V's solvation. The separate reactants are the cluster alone, and the etchant with its waters, each at 1 mol/L but for water, which is pure. Every method's barrier is along the path whose top is the lowest found by ωB97M-V, though it may start from a minimum beside that path, and every method's highest free energy is on that same path, which needn't be the lowest by the other methods. These calculations missed their check against measurements. ωB97M-V's barriers are 13 kJ/mol (17%) off on average for molecules in water, and order 49 of 53 clearly different pairs rightly, but its differences are about as far off as the measured ones are large. Against films' etch rates it's 27 kJ/mol (30%) off for Si, Ge and their compounds, and 44 (54%) too low for metals' oxides. It orders only 24 of 35 clear pairs of films rightly, and wrongly makes nitride faster than silica in dilute HF, and Ge slower than Si in H₂O₂."], "members": [{"member": "Ge(SiH₃)₂(OH)–GeH₃", "note": "Direct.", "ωB97M-V": 138.3, "PBE0-D3(BJ)": 139.1, "r²SCAN-D4": 131.8, "LC-ωPBE-D3(BJ)": 154.0, "ωB97M-V in C-PCM": 144.3}, {"member": "Ge(GeH₃)(SiH₃)(OH)–GeH₃", "note": "Direct.", "ωB97M-V": 131.5, "PBE0-D3(BJ)": 135.2, "r²SCAN-D4": 126.4, "LC-ωPBE-D3(BJ)": 147.4, "ωB97M-V in C-PCM": 141.3}, {"member": "Ge(GeH₃)₂(OH)–GeH₃", "note": "Direct.", "ωB97M-V": 135.7, "PBE0-D3(BJ)": 137.6, "r²SCAN-D4": 130.8, "LC-ωPBE-D3(BJ)": 154.5, "ωB97M-V in C-PCM": 152.6}], "agreement": {"margin": 4.0, "all methods": {"on_each_member's_sign": {"agree": 3, "disagree": 0}, "on_each_pair's_order": {"agree": 0, "disagree": 0, "too_close_to_tell": 3}}, "PBE0-D3(BJ) against ωB97M-V": {"on_each_member's_sign": {"agree": 3, "disagree": 0}, "on_each_pair's_order": {"agree": 0, "disagree": 0, "too_close_to_tell": 3}, "mean_difference": 2.13, "mean_absolute_difference_as_percent_of_the_mean_size": 1.6, "mean_absolute_difference_in_changes_between_members_as_percent_of_their_mean_size": 42.6}, "r²SCAN-D4 against ωB97M-V": {"on_each_member's_sign": {"agree": 3, "disagree": 0}, "on_each_pair's_order": {"agree": 2, "disagree": 0, "too_close_to_tell": 1}, "mean_difference": -5.5, "mean_absolute_difference_as_percent_of_the_mean_size": 4.1, "mean_absolute_difference_in_changes_between_members_as_percent_of_their_mean_size": 23.5}, "LC-ωPBE-D3(BJ) against ωB97M-V": {"on_each_member's_sign": {"agree": 3, "disagree": 0}, "on_each_pair's_order": {"agree": 2, "disagree": 0, "too_close_to_tell": 1}, "mean_difference": 16.8, "mean_absolute_difference_as_percent_of_the_mean_size": 12.4, "mean_absolute_difference_in_changes_between_members_as_percent_of_their_mean_size": 45.6}, "ωB97M-V in C-PCM against ωB97M-V": {"on_each_member's_sign": {"agree": 3, "disagree": 0}, "on_each_pair's_order": {"agree": 1, "disagree": 0, "too_close_to_tell": 2}, "mean_difference": 10.9, "mean_absolute_difference_as_percent_of_the_mean_size": 8.1, "mean_absolute_difference_in_changes_between_members_as_percent_of_their_mean_size": 160.3}}}, {"quantity": "the path's highest free energy above the separate reactants at 25 °C, in kJ/mol", "methods_and_checks": ["Each cluster is a free molecule, whose name gives the bond that breaks after a dash, or as atoms 1 and 2 of its SMILES, and one step's rate isn't a film's etch rate. The functionals' values are def2-TZVPD single points by PySCF 2.15.1, in SMD water unless another continuum is named, on B3LYP-D4's structures, which a learned potential proposed, and with B3LYP-D4's vibrations. Any CCSD(T) is Psi4 1.11's DLPNO, with MP2's correction to the basis limit and ωB97M-V's solvation. The separate reactants are the cluster alone, and the etchant with its waters, each at 1 mol/L but for water, which is pure. Every method's barrier is along the path whose top is the lowest found by ωB97M-V, though it may start from a minimum beside that path, and every method's highest free energy is on that same path, which needn't be the lowest by the other methods. These calculations missed their check against measurements. ωB97M-V's barriers are 13 kJ/mol (17%) off on average for molecules in water, and order 49 of 53 clearly different pairs rightly, but its differences are about as far off as the measured ones are large. Against films' etch rates it's 27 kJ/mol (30%) off for Si, Ge and their compounds, and 44 (54%) too low for metals' oxides. It orders only 24 of 35 clear pairs of films rightly, and wrongly makes nitride faster than silica in dilute HF, and Ge slower than Si in H₂O₂."], "members": [{"member": "Ge(SiH₃)₂(OH)–GeH₃", "ωB97M-V": 138.3, "PBE0-D3(BJ)": 139.1, "r²SCAN-D4": 131.8, "LC-ωPBE-D3(BJ)": 154.0, "ωB97M-V in C-PCM": 144.3}, {"member": "Ge(GeH₃)(SiH₃)(OH)–GeH₃", "ωB97M-V": 131.5, "PBE0-D3(BJ)": 135.2, "r²SCAN-D4": 126.4, "LC-ωPBE-D3(BJ)": 147.4, "ωB97M-V in C-PCM": 141.3}, {"member": "Ge(GeH₃)₂(OH)–GeH₃", "ωB97M-V": 135.7, "PBE0-D3(BJ)": 137.6, "r²SCAN-D4": 130.8, "LC-ωPBE-D3(BJ)": 154.5, "ωB97M-V in C-PCM": 152.6}], "agreement": {"margin": 4.0, "all methods": {"on_each_member's_sign": {"agree": 3, "disagree": 0}, "on_each_pair's_order": {"agree": 0, "disagree": 0, "too_close_to_tell": 3}}, "PBE0-D3(BJ) against ωB97M-V": {"on_each_member's_sign": {"agree": 3, "disagree": 0}, "on_each_pair's_order": {"agree": 0, "disagree": 0, "too_close_to_tell": 3}, "mean_difference": 2.13, "mean_absolute_difference_as_percent_of_the_mean_size": 1.6, "mean_absolute_difference_in_changes_between_members_as_percent_of_their_mean_size": 42.6}, "r²SCAN-D4 against ωB97M-V": {"on_each_member's_sign": {"agree": 3, "disagree": 0}, "on_each_pair's_order": {"agree": 2, "disagree": 0, "too_close_to_tell": 1}, "mean_difference": -5.5, "mean_absolute_difference_as_percent_of_the_mean_size": 4.1, "mean_absolute_difference_in_changes_between_members_as_percent_of_their_mean_size": 23.5}, "LC-ωPBE-D3(BJ) against ωB97M-V": {"on_each_member's_sign": {"agree": 3, "disagree": 0}, "on_each_pair's_order": {"agree": 2, "disagree": 0, "too_close_to_tell": 1}, "mean_difference": 16.8, "mean_absolute_difference_as_percent_of_the_mean_size": 12.4, "mean_absolute_difference_in_changes_between_members_as_percent_of_their_mean_size": 45.6}, "ωB97M-V in C-PCM against ωB97M-V": {"on_each_member's_sign": {"agree": 3, "disagree": 0}, "on_each_pair's_order": {"agree": 1, "disagree": 0, "too_close_to_tell": 2}, "mean_difference": 10.9, "mean_absolute_difference_as_percent_of_the_mean_size": 8.1, "mean_absolute_difference_in_changes_between_members_as_percent_of_their_mean_size": 160.3}}}, {"quantity": "the free energy of the whole reaction with the neutral reagent, between separate molecules with no explicit water at 25 °C, in kJ/mol", "methods_and_checks": ["Each cluster is a free molecule, whose name gives the bond that breaks after a dash, or as atoms 1 and 2 of its SMILES, and one step's rate isn't a film's etch rate. The functionals' values are def2-TZVPD single points by PySCF 2.15.1, in SMD water unless another continuum is named, on B3LYP-D4's structures, which a learned potential proposed, and with B3LYP-D4's vibrations. Any CCSD(T) is Psi4 1.11's DLPNO, with MP2's correction to the basis limit and ωB97M-V's solvation. The separate reactants are the cluster alone, and the etchant with its waters, each at 1 mol/L but for water, which is pure.", "Against eight measured equilibria, ωB97M-V's net reactions are 28 kJ/mol (109%) too favourable for the four in which HF replaces a borate's OH, and 6 (47%) off on average for the rest.", "Against the NBS tables (Wagman et al., J. Phys. Chem. Ref. Data 11, Suppl. 2, 1982), ωB97M-V in SMD hydrates a lone HF 14 kJ/mol (43%) too weakly, and a water 4 kJ/mol (16%) too strongly, which by itself makes the side with HF too high."], "members": [{"member": "Ge(SiH₃)₂(OH)–GeH₃", "ωB97M-V": -40.1, "PBE0-D3(BJ)": -23.9, "r²SCAN-D4": -39.2, "LC-ωPBE-D3(BJ)": -33.3, "CCSD(T)": -28.7, "ωB97M-V in C-PCM": -41.6}, {"member": "Ge(GeH₃)(SiH₃)(OH)–GeH₃", "ωB97M-V": -44.2, "PBE0-D3(BJ)": -28.2, "r²SCAN-D4": -43.3, "LC-ωPBE-D3(BJ)": -37.6, "CCSD(T)": -32.7, "ωB97M-V in C-PCM": -42.3}, {"member": "Ge(GeH₃)₂(OH)–GeH₃", "ωB97M-V": -46.5, "PBE0-D3(BJ)": -30.5, "r²SCAN-D4": -45.5, "LC-ωPBE-D3(BJ)": -39.6, "CCSD(T)": -34.5, "ωB97M-V in C-PCM": -42.4}], "agreement": {"margin": 4.0, "all methods": {"on_each_member's_sign": {"agree": 3, "disagree": 0}, "on_each_pair's_order": {"agree": 0, "disagree": 0, "too_close_to_tell": 3}}, "PBE0-D3(BJ) against ωB97M-V": {"on_each_member's_sign": {"agree": 3, "disagree": 0}, "on_each_pair's_order": {"agree": 2, "disagree": 0, "too_close_to_tell": 1}, "mean_difference": 16.1, "mean_absolute_difference_as_percent_of_the_mean_size": 36.9, "mean_absolute_difference_in_changes_between_members_as_percent_of_their_mean_size": 3.1}, "r²SCAN-D4 against ωB97M-V": {"on_each_member's_sign": {"agree": 3, "disagree": 0}, "on_each_pair's_order": {"agree": 2, "disagree": 0, "too_close_to_tell": 1}, "mean_difference": 0.933, "mean_absolute_difference_as_percent_of_the_mean_size": 2.1, "mean_absolute_difference_in_changes_between_members_as_percent_of_their_mean_size": 1.6}, "LC-ωPBE-D3(BJ) against ωB97M-V": {"on_each_member's_sign": {"agree": 3, "disagree": 0}, "on_each_pair's_order": {"agree": 2, "disagree": 0, "too_close_to_tell": 1}, "mean_difference": 6.77, "mean_absolute_difference_as_percent_of_the_mean_size": 15.5, "mean_absolute_difference_in_changes_between_members_as_percent_of_their_mean_size": 4.7}, "CCSD(T) against ωB97M-V": {"on_each_member's_sign": {"agree": 3, "disagree": 0}, "on_each_pair's_order": {"agree": 1, "disagree": 0, "too_close_to_tell": 2}, "mean_difference": 11.6, "mean_absolute_difference_as_percent_of_the_mean_size": 26.7, "mean_absolute_difference_in_changes_between_members_as_percent_of_their_mean_size": 9.4}, "ωB97M-V in C-PCM against ωB97M-V": {"on_each_member's_sign": {"agree": 3, "disagree": 0}, "on_each_pair's_order": {"agree": 0, "disagree": 0, "too_close_to_tell": 3}, "mean_difference": 1.5, "mean_absolute_difference_as_percent_of_the_mean_size": 5.7, "mean_absolute_difference_in_changes_between_members_as_percent_of_their_mean_size": 87.5}}}]}